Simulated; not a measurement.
{"formula": "Sr2CoOsO6", "space_group": "I4/m", "property": "surface energy and work function", "of": {"face": "(1 0 1)", "termination": "half a plane of Co, with O at 1.02 Å beneath it as cut"}, "method": {"name": "r²SCAN on a slab", "program": "dft", "known_error": "In our r²SCAN tests on four faces of Fe and Ni, work functions were 0.25 to 1.0 eV too low, and Fe's mean surface energy matched measurement; other magnets' are untested."}, "notes": ["The slab was started in the crystal's magnetic order, and no other was tried at the face.", "The surface stress is rough: in our test on one face of a metal, it went from 0.8 to 1.9 N/m with the mesh and the thickness.", "The moments are sizes, for each element's outermost atoms, however deep those lie. Each is within a sphere whose radius is about 0.4 of its atom's shortest bond, so a change in that bond at the face changes the value by that alone.", "The cut leaves half of one plane on each side, and a face that ends in a whole plane can have very different values.", "The cut breaks 22.5 Sr–O (2.61 to 3.00 Å) and 11.2 Co–O (1.90 to 2.09 Å) bonds per nm², for the two new faces together.", "The slab's atoms weren't shaken in DFT, so any distortion that orders the orbitals at the face may have been missed. In our tests with a U on six faces whose ions have a choice of orbitals, shaking lowered two surface energies, by 12 and 23%.", "The slab is bare and stoichiometric. A learned potential (PET-OMat) chose its cut and starting positions, from which r²SCAN relaxed it. A reconstruction may have been missed, and no other thickness was tried.", "The values leave out spin–orbit coupling.", "The remaining notes are on the crystal's structure and ground state.", "Without a U, r²SCAN can turn an insulating oxide or halide with moments into a metal.", "The magnetic orders were compared without spin–orbit coupling, which is strong on Os, and can change which is lowest.", "r²SCAN can give a metal moments that are too large, or that the real one lacks, and can choose the wrong order."], "caution": "Some of these results are doubtful; see the notes after them.", "structure": {"cell": {"a": 5.483, "c": 8.049}, "sites": [["Sr", "4d", 0, 0.5, 0.25], ["Co", "2a", 0, 0, 0], ["Os", "2b", 0, 0, 0.5], ["O", "4e", 0, 0, 0.2592], ["O", "8h", 0.2229, 0.2825, 0]], "relaxed_in": "r²SCAN", "starting_structure": "a calculated one from the Materials Project", "slab": {"atoms": 60, "thickness_A": 13.6, "surface_cell": {"a": 5.65, "b": 9.46, "gamma": 90.4}}}, "values": {"surface_energy_J_per_m2": 1.12, "work_function_eV": 3.87, "tensile_surface_stress_averaged_over_directions_N_per_m": -1.3, "outer_atoms_move_out_from_slab_middle_A": {"Co": -0.61}, "moment_within_spheres_of_topmost_atoms_μB": {"Co": 2.29, "Os": 0.75}, "their_moment_within_spheres_in_the_crystal_μB": {"Co": 2.73, "Os": 1.0}}, "ground_state": {"method": "r²SCAN", "program": "dft", "energy_above_hull_meV_per_atom": 0, "magnetic_order": "antiferromagnetic"}, "notes_on_the_results": {"notes": ["The slab has a gap of 0.11 eV, at whose middle the Fermi level is taken.", "The final run, on a finer mesh than the relaxation's, leaves forces of up to 0.15 eV/Å, so the moves are rough.", "In r²SCAN+U (U = 2.3 eV on Co) the crystal is a metal. Here it's relaxed and cut without the U, which our slabs keep only for closed shells, or for magnets with a clear gap. The slab's d or f electrons may still have settled in other orbitals than the crystal's, which isn't checked directly.", "Another cut of this face gives 1.16 J/m², as the mean of its two sides.", "The remaining notes are on the crystal's structure and ground state.", "The pattern of the opposed spins is in doubt, since the order that was lowest in rougher runs seems to lack a change of structure by which the ground state gained.", "In its magnetic order, a distortion strains the crystal by up to 2.5% and shifts atoms by up to 0.03 Å, which is averaged out in the structure that is given."]}, "run_times": {"this_property": ["The learned potential PET-OMat, first guess at the structure, which DFT may not use (20 atoms): 10 s on 4 vCPUs (Intel Xeon).", "The learned potential PET-OMat, screening and relaxations of candidate slabs, 4 runs: from 63 s (at most 96 atoms, 1 face) to 7.7 min (at most 157 atoms, 6 faces) on 16 vCPUs (AMD EPYC), summing to 14 min.", "r²SCAN relaxation in a fixed cell, 4 runs (spin-polarised, cell with vacuum): from 2.5 min (60 atoms, 25 k-points, 6 steps) to 6.7 min (60 atoms, 28 k-points, 7 steps) on 16 vCPUs (AMD EPYC), summing to 18 min.", "r²SCAN single point, 7 runs (spin-polarised): from 59 s (20 atoms, 952 k-points) to 9.1 min (60 atoms, 60 k-points, cell with vacuum) on 16 vCPUs (AMD EPYC), summing to 28 min.", "r²SCAN single point with band energies, 3 runs (spin-polarised, cell with vacuum): from 4.5 min (80 atoms, 35 k-points, bands at 14 k-points) to 9.6 min (60 atoms, 60 k-points, bands at 22 k-points) on 16 vCPUs (AMD EPYC), summing to 23 min.", "Together these used 23 vCPU-hours.", "These runs were for 4 cuts of its faces together."]}}